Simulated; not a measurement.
{"formula": "AlTi4N3", "space_group": "P6_3/mmc", "property": "the elastic constants, and the bulk, shear and Young's moduli", "method": {"name": "small strains, starting from the crystal as relaxed in rev-vdW-DF2", "program": "VASP 6.6.1", "run_in": "rev-vdW-DF2", "as_run": ["VASP strained the relaxed crystal, in rev-vdW-DF2."], "in_general": "The cell is strained slightly along each independent direction, its atoms are relaxed, and the elastic constants are read from the stresses, in the ground state's own method and magnetic order. The moduli are Hill's means for a dense polycrystal at 0 K. They say how a perfect crystal gives at first, and nothing of when it yields or breaks. Our DFT code, VASP or ABINIT gives the forces and stresses, and our own scripts fit the constants to them. Outside our DFT code they also relax the atoms, and they correct VASP's stress for its cutoff."}, "notes": ["VASP strained the relaxed crystal, in rev-vdW-DF2."], "values": {"bulk_modulus_in_GPa": 205, "shear_modulus_in_GPa": 156, "Young's_modulus_in_GPa": 373}, "structure": {"cell": {"a": 2.979, "c": 23.364}, "sites": [["Al", "2c", "1/3", "2/3", 0.25], ["Ti", "4e", 0, 0, 0.1542], ["Ti", "4f", "1/3", "2/3", 0.0537], ["N", "2a", 0, 0, 0], ["N", "4f", "1/3", "2/3", 0.6055]], "relaxed_in": "rev-vdW-DF2", "starting_structure": "a measured one from the Crystallography Open Database"}, "notes_on_the_results": {"notes": ["Elastic constants in GPa (atoms relaxed under strains of about 2%, x along a and y in the plane of a and b): C₁₁ = 417, C₁₂ = 105, C₁₃ = 107, C₃₃ = 374, C₄₄ = 163.", "A polycrystal, by Hill's mean: bulk modulus 205 GPa, shear modulus 156 GPa, Young's modulus 373 GPa, Poisson's ratio 0.20."]}, "run_times": {"this_calculation": ["The learned potential PET-OMat, finite-difference Hessian to precondition DFT's relaxation, 4 runs (16 atoms): 8 to 13 s each on 4 vCPUs (Intel Xeon), summing to 45 s.", "VASP, rev-vdW-DF2 relaxation in a fixed cell for the elastic constants, 4 runs (16 atoms, 1,083 k-points, 3 steps): 10 to 27 min each on 32 vCPUs (Intel Xeon), summing to 71 min.", "Together these used 38 vCPU-hours."]}}